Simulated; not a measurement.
{"formula": "C", "crystal": "diamond", "space_group": "Fd-3m", "property": "how much a point defect lowers the lattice thermal conductivity", "of": {"defect": "Fe between the atoms", "charge": -1, "unpaired_electrons": 1, "masses_amu": {"Fe": 55.8}, "1e20_per_cm3_as_percent_of_the_atoms": 0.056}, "series": ["Defects between the atoms in diamond, at a charge of −1, as scatterers of heat", "Fe between the atoms in diamond, at each charge, as a scatterer of heat", "Fe between the atoms in different crystals, at a charge of −1, as a scatterer of heat"], "method": {"programs": "VASP 6.6.1 for the forces, phono3py 4.13 for three-phonon scattering and the Boltzmann equation, FourPhonon 1.3 for four-phonon scattering, and our own scripts for the sum over the three lowest branches, isotope scattering (by Tamura's formula), relaxations, force constants and T-matrix", "steps": ["The defect's spin and starting structure were taken from a separate search of ours in VASP, among several structures. By that search's energies in r²SCAN, set against HSE06's band edges, this is its stable charge for Fermi levels from 3.52 to 4.83 eV above the valence-band top, in a gap of 5.3 eV.", "It was relaxed in r²SCAN in supercells of 64 and 216 sites, and from r²SCAN's structure in HSE06 and in PBEsol in 64, each at that method's own lattice constants, in a uniform background charge, with its spin held. Its distances and stretching constants are given for the large supercell in r²SCAN, and for the small one in the other two. ", "In each of those, force constants were calculated for the guest and its first neighbours, and for any far-moved or spin-bearing atoms and their neighbours, by moves of ±0.02 Å, with symmetry used for equivalent atoms. HSE06 and PBEsol take the change from the small supercell to the large one from r²SCAN. Further out, to about 7 Å, the change in the force constants comes from the defect's strain and the pure crystal's third-order constants.", "Each phonon's rate of scattering is the T-matrix's, which holds to all orders for one defect in an endless crystal (after Mingo and others, 2010). It's averaged over the defect's orientations, multiplied by the concentration, and added to the phonon's other rates. A rate that is given for a frequency is a weighted mean over the phonons within about 12% of it, each scaled to it as the fourth power (or within about 20% and as the square, for the pure crystal's). So near a sharp resonance it can be far from the rate at that very frequency. Mass and bonds interfere, so their separate parts don't add up to the whole. A resonance here is a frequency at which one scattering channel's phase shift rises through an odd multiple of π/2, where that channel scatters as strongly as it can. It may be sharp or very broad, and is counted only if the shift goes on by at least 0.1π before it falls back. The shifts are found with the crystal's spectrum smoothed over about 0.2% of its highest frequency, so a resonance that needs a sharper feature of that spectrum, such as a flat band's edge, isn't counted. In 200 tests on coarser grids of frequencies and wavevectors, 96% gave the same result within 3%. In the others the lowest resonance moved by up to 60%, or was found on only one grid.", "The pure crystal was relaxed in each method, at 0 K and with no thermal expansion. HSE06's was relaxed in r²SCAN with the hybrid's change in the forces and stress added, as found in a supercell of 64 atoms.", "Its harmonic force constants come from moving each atom by ±0.02 Å, in r²SCAN in a supercell of 216 atoms. HSE06's and PBEsol's are those, plus the method's own difference from r²SCAN in 64 atoms. Each supercell has one k-point, away from Γ, and a cutoff of 420 eV.", "Its third- and fourth-order constants were fitted to the forces in small, randomly shaken supercells, in r²SCAN and in PBEsol. HSE06 has no fit of its own. It takes r²SCAN's, with the third order multiplied by 1.06, the ratio of the two methods' cubic forces in one shaken supercell.", "The conductivity is the lattice's alone, with three-phonon, four-phonon and natural isotope scattering, and is a mean over directions unless one is named. Relaxation times were summed over a mesh of 29,791 wavevectors, except in the three lowest branches, which our own script summed over 6,000 distinct ones that crowd towards Γ. There the three- and four-phonon rates are interpolated, with the three-phonon ones near Γ calculated on meshes two and four times as fine. For longer waves than were calculated, both are taken to fall as the square of the frequency. What the full solution of the Boltzmann equation adds to the relaxation times' result was taken from a mesh of 9,261 wavevectors, and the tunnelling between branches was added."], "known_error": "This method missed our pass mark against measurements at 300 K. For 11 impurities that give few free carriers, r²SCAN's added thermal resistivity is typically off by a factor of 1.6, either way, where the mark was 1.5. The worst three are off by 2.5 to 3, and the conductivity itself typically by 22%. Of 21 pairs of their samples that differ clearly, 15 are in the right order. A twelfth impurity gave no result. No interstitial is in that check. It's much worse for dopants that give free carriers. For five in Si, 3C-SiC and GaN, the measured added resistivity is typically four times r²SCAN's, and can be far more, probably because the carriers' own scattering is left out. So these values aren't those of a crystal with that many free carriers. The change in the force constants is cut off beyond the nearest atoms, in every method alike. Against r²SCAN's own forces for a frozen sound wave, on ten dopants, that put the bonds' part of the scattering off by about 10% in the middle of the acoustic band, and by a typical factor of 1.5 (2.7 at worst) at the lowest frequencies tested, either way. Against published calculations of 12 defects, r²SCAN's added resistivity is within 40% for nine. For three shallow dopants it's about two to four times smaller than theirs, which we haven't explained."}, "results": {"r²SCAN": {"mean_conductivity_at_300_K_without_free_carriers_W_per_m_K": {"pure": 2250, "1e17 per cm³": 2210, "1e18 per cm³": 1930, "1e19 per cm³": 1010, "1e20 per cm³": 257, "1e21 per cm³": 60.4}, "defects_per_cm3_that_lower_it_by": {"a tenth": 6.4e+17, "half": 7.8e+18}, "with_1e20_defects_per_cm3": {"fall_at_300_K_percent": 89, "added_thermal_resistivity_at_300_K_m_K_per_kW": 3.4, "conductivity_at_300_K_with_part_of_the_scattering_W_per_m_K": {"the change of the bonds alone, as if the guest had no mass": 284}, "other_conductivities_W_per_m_K": {"at 200 K": {"pure": 4770, "with_defects": 327}, "at 400 K": {"pure": 1540, "with_defects": 255}, "at 600 K": {"pure": 964, "with_defects": 254}, "with boundaries that limit free paths to 20 nm, at 300 K": {"pure": 77.9, "with_defects": 52.0}, "with boundaries that limit free paths to 100 nm, at 300 K": {"pure": 314, "with_defects": 109}, "with boundaries that limit free paths to 1000 nm, at 300 K": {"pure": 1220, "with_defects": 159}}, "below_which_half_of_the_heat_is_carried_by_relaxation_times_at_300_K": {"frequency_THz": {"pure": 14}, "free_path_nm": {"pure": 500}}, "mean_scattering_rates_of_phonons_at_300_K_per_ns": {"4 THz": {"by_the_defects": 750, "by_their_bonds_alone": 41, "in_the_pure_crystal": 4.3}, "6 THz": {"by_the_defects": 52, "by_their_bonds_alone": 590, "in_the_pure_crystal": 8.7}, "8 THz": {"by_the_defects": 140, "by_their_bonds_alone": 140, "in_the_pure_crystal": 13}, "12 THz": {"by_the_defects": 350, "by_their_bonds_alone": 150, "in_the_pure_crystal": 19}, "16 THz": {"by_the_defects": 250, "by_their_bonds_alone": 260, "in_the_pure_crystal": 21}, "24 THz": {"by_the_defects": 210, "by_their_bonds_alone": 210, "in_the_pure_crystal": 40}}}, "the_guest's_neighbours": [{"to": "1 C", "distance_Å": 1.69, "stretching_constant_eV_per_Å2": 35.8}, {"to": "2 C", "distance_Å": 1.81, "stretching_constant_eV_per_Å2": 19.9}, {"to": "1 C", "distance_Å": 1.81, "stretching_constant_eV_per_Å2": 21.2}, {"to": "2 C", "distance_Å": 1.83, "stretching_constant_eV_per_Å2": 22.0}, {"to": "1 C", "distance_Å": 1.84, "stretching_constant_eV_per_Å2": 16.7}], "principal_stiffnesses_against_moving_that_atom_alone_eV_per_Å2": {"Fe": [37.2, 55.2, 78.0]}}, "HSE06": {"mean_conductivity_at_300_K_without_free_carriers_W_per_m_K": {"pure": 2510, "1e17 per cm³": 2460, "1e18 per cm³": 2150, "1e19 per cm³": 1140, "1e20 per cm³": 298, "1e21 per cm³": 74.3}, "defects_per_cm3_that_lower_it_by": {"a tenth": 6.4e+17, "half": 8e+18}, "with_1e20_defects_per_cm3": {"fall_at_300_K_percent": 88, "added_thermal_resistivity_at_300_K_m_K_per_kW": 3.0, "conductivity_at_300_K_with_part_of_the_scattering_W_per_m_K": {"the change of the bonds alone, as if the guest had no mass": 336}, "other_conductivities_W_per_m_K": {"at 200 K": {"pure": 5440, "with_defects": 406}, "at 400 K": {"pure": 1700, "with_defects": 288}, "at 600 K": {"pure": 1060, "with_defects": 285}, "with boundaries that limit free paths to 20 nm, at 300 K": {"pure": 79.3, "with_defects": 53.9}, "with boundaries that limit free paths to 100 nm, at 300 K": {"pure": 323, "with_defects": 115}, "with boundaries that limit free paths to 1000 nm, at 300 K": {"pure": 1300, "with_defects": 174}}, "below_which_half_of_the_heat_is_carried_by_relaxation_times_at_300_K": {"frequency_THz": {"pure": 14}, "free_path_nm": {"pure": 580}}, "mean_scattering_rates_of_phonons_at_300_K_per_ns": {"4 THz": {"by_the_defects": 630, "by_their_bonds_alone": 18, "in_the_pure_crystal": 3.3}, "6 THz": {"by_the_defects": 37, "by_their_bonds_alone": 560, "in_the_pure_crystal": 6.9}, "8 THz": {"by_the_defects": 120, "by_their_bonds_alone": 140, "in_the_pure_crystal": 11}, "12 THz": {"by_the_defects": 320, "by_their_bonds_alone": 140, "in_the_pure_crystal": 17}, "16 THz": {"by_the_defects": 250, "by_their_bonds_alone": 240, "in_the_pure_crystal": 19}, "24 THz": {"by_the_defects": 200, "by_their_bonds_alone": 200, "in_the_pure_crystal": 38}}}, "the_guest's_neighbours": [{"to": "1 C", "distance_Å": 1.68, "stretching_constant_eV_per_Å2": 36.5}, {"to": "2 C", "distance_Å": 1.8, "stretching_constant_eV_per_Å2": 21.3}, {"to": "3 C", "distance_Å": 1.81, "stretching_constant_eV_per_Å2": 23.1}, {"to": "1 C", "distance_Å": 1.82, "stretching_constant_eV_per_Å2": 17.6}, {"to": "2 C", "distance_Å": 2.03, "stretching_constant_eV_per_Å2": 7.8}], "principal_stiffnesses_against_moving_that_atom_alone_eV_per_Å2": {"Fe": [38.2, 58.2, 81.5]}}, "PBEsol": {"mean_conductivity_at_300_K_without_free_carriers_W_per_m_K": {"pure": 2220, "1e17 per cm³": 2180, "1e18 per cm³": 1910, "1e19 per cm³": 1020, "1e20 per cm³": 280, "1e21 per cm³": 74.8}, "defects_per_cm3_that_lower_it_by": {"a tenth": 6.6e+17, "half": 8.1e+18}, "with_1e20_defects_per_cm3": {"fall_at_300_K_percent": 87, "added_thermal_resistivity_at_300_K_m_K_per_kW": 3.1, "conductivity_at_300_K_with_part_of_the_scattering_W_per_m_K": {"the change of the bonds alone, as if the guest had no mass": 315}, "other_conductivities_W_per_m_K": {"at 200 K": {"pure": 4770, "with_defects": 413}, "at 400 K": {"pure": 1510, "with_defects": 263}, "at 600 K": {"pure": 934, "with_defects": 255}, "with boundaries that limit free paths to 20 nm, at 300 K": {"pure": 79.5, "with_defects": 53.0}, "with boundaries that limit free paths to 100 nm, at 300 K": {"pure": 319, "with_defects": 110}, "with boundaries that limit free paths to 1000 nm, at 300 K": {"pure": 1210, "with_defects": 159}}, "below_which_half_of_the_heat_is_carried_by_relaxation_times_at_300_K": {"frequency_THz": {"pure": 14}, "free_path_nm": {"pure": 490}}, "mean_scattering_rates_of_phonons_at_300_K_per_ns": {"4 THz": {"by_the_defects": 39, "by_their_bonds_alone": 12, "in_the_pure_crystal": 4.1}, "6 THz": {"by_the_defects": 120, "by_their_bonds_alone": 250, "in_the_pure_crystal": 8.2}, "8 THz": {"by_the_defects": 220, "by_their_bonds_alone": 260, "in_the_pure_crystal": 13}, "12 THz": {"by_the_defects": 320, "by_their_bonds_alone": 190, "in_the_pure_crystal": 19}, "16 THz": {"by_the_defects": 250, "by_their_bonds_alone": 260, "in_the_pure_crystal": 22}, "24 THz": {"by_the_defects": 210, "by_their_bonds_alone": 200, "in_the_pure_crystal": 42}}}, "lowest_resonance": {"frequency_THz": 5.0}, "the_guest's_neighbours": [{"to": "1 C", "distance_Å": 1.7, "stretching_constant_eV_per_Å2": 33.9}, {"to": "3 C", "distance_Å": 1.81, "stretching_constant_eV_per_Å2": 19.3}, {"to": "1 C", "distance_Å": 1.81, "stretching_constant_eV_per_Å2": 20.5}, {"to": "2 C", "distance_Å": 1.82, "stretching_constant_eV_per_Å2": 22.1}, {"to": "2 C", "distance_Å": 2.02, "stretching_constant_eV_per_Å2": 7.5}], "principal_stiffnesses_against_moving_that_atom_alone_eV_per_Å2": {"Fe": [38.0, 54.6, 74.5]}}}, "structure": {"host": {"cell_in_Å": {"r²SCAN": {"a": 3.561}, "HSE06": {"a": 3.543}, "PBEsol": {"a": 3.555}}, "sites_in_r²SCAN": [["C", "8a", 0.125, 0.125, 0.125]], "origin_choice": 2, "starting_structure": "a measured one from the Crystallography Open Database"}, "the_guest's_place_in_r²SCAN_as_fractions_of_the_cell": [0.827, 0.326, 0.826], "nearby_atoms_in_r²SCAN_in_Å_from_the_guest_with_x_along_a_and_y_in_the_plane_of_a_and_b": [["Fe", 0.0, 0.0, 0.0], ["C", -0.72, -1.09, -1.09], ["C", 0.04, -1.81, -0.06], ["C", 0.04, -0.06, -1.81], ["C", -1.76, 0.31, 0.31], ["C", 1.26, -0.55, 1.22], ["C", 1.26, 1.22, -0.55], ["C", -0.81, 1.17, 1.17], ["C", 0.21, 0.21, 2.05], ["C", 0.21, 2.05, 0.21], ["C", 2.1, 0.27, 0.27]]}, "notes": {"on all the methods": ["These values are for this defect alone, spread at random, with no clusters or precipitates. The higher concentrations may be far more than the crystal can dissolve.", "A charged defect comes with free carriers or with other defects that balance its charge, and their own scattering is left out, as is any heat that carriers conduct. For a shallow dopant, the free carriers can scatter more than the dopant does.", "Scattering by the defect's spin, or by its hopping between equivalent distortions, is left out.", "Spin–orbit coupling is left out.", "In r²SCAN, the added resistivity at 1e20 per cm³ changes by 1.2% without the finest mesh of wavevectors, by relaxation times.", "The pure crystal's own force constants and scattering rates were calculated once beforehand, in 65 core-hours, which the runs below leave out.", "VASP prints its BRMIX warning once in a charged cell's first, rough run, since that starts from neutral atoms' density. That one is harmless."], "on PBEsol": ["Its highest filled level lies only 0.28 eV below the lowest empty one of that spin. The force constants are sensitive to that gap, and phonons may also scatter by exciting the electrons, which is left out."]}, "run_times": ["r²SCAN relaxation in VASP, 2 runs (65 to 217 atoms): 421 to 921 s each on 32 vCPUs (AMD EPYC).", "r²SCAN relaxation in VASP, 2 runs (65 atoms): 79 to 313 s each on 16 vCPUs (AMD EPYC).", "r²SCAN force constants in VASP (65 atoms): 2,535 s on 16 vCPUs (Intel Xeon).", "the change in the force constants, and the supercell's stability, 4 runs: 1 to 3 s each on 4 vCPUs (AMD EPYC).", "r²SCAN force constants in VASP, 9 runs (217 atoms): 1,062 to 2,030 s each on 32 vCPUs (AMD EPYC, Intel Xeon).", "the T-matrix, and the Boltzmann equation in phono3py, 3 runs: 287 to 471 s each on 16 vCPUs (Intel Xeon).", "the scattering's phase shifts, for any resonances, 3 runs: 65 to 106 s each on 16 vCPUs (AMD EPYC, Intel Xeon).", "HSE06 relaxation in VASP (65 atoms): 1,162 s on 16 vCPUs (AMD EPYC).", "HSE06 single point, with the orbitals' phases, in VASP (65 atoms): 515 s on 16 vCPUs (AMD EPYC).", "HSE06 force constants in VASP, 2 runs (65 atoms): 4,266 to 10,362 s each on 16 vCPUs (AMD EPYC).", "PBEsol relaxation in VASP (65 atoms): 84 s on 16 vCPUs (Intel Xeon).", "PBEsol force constants in VASP (65 atoms): 958 s on 16 vCPUs (Intel Xeon)."]}